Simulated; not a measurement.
{"formula": "TaOsSb", "space_group": "F-43m", "property": "band gap under pressure", "method": {"name": "r²SCAN, from cells of slightly less and more volume with the shape and atoms relaxed, at 0 K", "program": "dft", "known_error": "In our tests of r²SCAN on nine mostly stiff crystals without moments, the gap's dE/d ln V was on average 1.0 eV from the measured one and its dE/dP 7 meV per GPa, though a soft crystal's error per GPa can be many times that."}, "notes": ["The slopes leave out spin–orbit coupling, which can change them."], "caution": "Some of these results are doubtful; see the notes after them.", "values": {"gap_slope_with_pressure_meV_per_GPa": -4.8, "gap_slope_with_log_volume_eV": 0.99, "least_direct_gap_slope_with_log_volume_eV": null, "hydrostatic_bulk_modulus_GPa": 205}, "structure": {"cell": {"a": 6.193}, "sites": [["Ta", "4a", 0, 0, 0], ["Os", "4c", 0.25, 0.25, 0.25], ["Sb", "4b", 0.5, 0.5, 0.5]], "relaxed_in": "r²SCAN", "starting_structure": "a calculated one from the Alexandria database"}, "ground_state": {"method": "r²SCAN", "program": "dft", "energy_above_hull_meV_per_atom": 0, "band_gap_eV": 0.79, "band_gap_with_spin_orbit_eV": 0.72, "magnetic_order": "none"}, "notes_on_the_results": {"notes": ["With 2% less and more volume (steps of 0.02 in ln V), and the shape and atoms relaxed, the pressure changes by +4.29 and −3.92 GPa, which is a bulk modulus of 205 GPa.", "The r²SCAN gap changes by −21 meV when squeezed and by +19 meV when stretched, so dE/d ln V is 0.99 eV and dE/dP is −4.8 meV per GPa.", "The least direct gap changes by +8 meV when squeezed and by −58 meV when stretched. Those make no single slope. The squeezed side alone gives a dE/d ln V of −0.38 eV and the stretched side −2.91, and neither counts as a result.", "A slope of under 1 eV in the volume is within the method's error, so even its sign is unsure.", "The remaining notes are on the crystal's structure and ground state.", "Without spin–orbit coupling, a narrow gap in r²SCAN of a compound of Sb, Te, Hg or Tl can be too wide as well as too narrow."]}, "run_times": {"this_property": ["r²SCAN relaxation in a fixed cell, 3 runs (3 atoms, 9×9×9 k-mesh, 1 step): 6 to 8 s each on 4 vCPUs (Intel Xeon), summing to 21 s.", "r²SCAN single point with band energies, 3 runs (3 atoms, 7×7×7 k-mesh, bands at 34 k-points): 5 to 7 s each on 4 vCPUs (Intel Xeon), summing to 19 s.", "Together these used 2.7 vCPU-minutes."]}}